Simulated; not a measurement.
{"formula": "Ba3Pd2Sn3", "space_group": "Cmcm", "property": "electric field gradients and quadrupole couplings", "method": {"name": "r²SCAN", "program": "our DFT code", "known_error": "In our tests on 74 crystals, 83 quadrupole couplings of various elements lay typically 10% from the measured ones, and within 25% four times in five, though small ones can be far off."}, "notes": ["The gradients are for atoms at rest. Vzz is the tensor's principal value of largest size. A coupling is the size of eQVzz/h, for the isotope's tabulated quadrupole moment Q (Stone, IAEA, INDC(NDS)-0833, 2021). A site's number counts its element's sites in the structure's order.", "Spin–orbit coupling is left out, which can move the gradients at and beside Sn. In our tests it moved some heavy elements' by next to nothing, and Bi's in Bi₂Se₃ by over half.", "The gradient at Pd is what is left of large parts that cancel. In our repeats of gradients over 0.3 × 10²¹ V/m² that passed our other checks, our DFT code's and VASP's sizes differed by over a quarter at 3 of 36 sites of Pd and 12 of 55 of Pt."], "caution": "Some of these results are doubtful; see the notes after them.", "structure": {"cell": {"a": 4.646, "b": 12.33, "c": 17.473}, "sites": [["Ba", "4c", 0, 0.1722, 0.25], ["Ba", "8f", 0, 0.4652, 0.1068], ["Pd", "8f", 0, 0.2351, 0.6114], ["Sn", "4c", 0, 0.8747, 0.25], ["Sn", "8f", 0, 0.1865, 0.041]], "relaxed_in": "r²SCAN", "starting_structure": "a calculated one from the Alexandria database"}, "values": {"sites": {"Ba1": {"Vzz_1e21_V_per_m2": 1.11, "asymmetry": 0.76, "Vzz_axis": "along a", "isotope": "137Ba", "quadrupole_coupling_size_MHz": 6.34, "highest_NQR_line_MHz": 3.46}, "Ba2": {"Vzz_1e21_V_per_m2": 10.4, "asymmetry": 0.1, "Vzz_axis": "at 84° to its shortest bond (to Pd)", "isotope": "137Ba", "quadrupole_coupling_size_MHz": 59.4, "highest_NQR_line_MHz": 29.7}, "Pd": {"Vzz_1e21_V_per_m2": 9.04, "asymmetry": 0.83, "isotope": "105Pd", "quadrupole_coupling_size_MHz": 144, "highest_NQR_line_MHz": 39.2}, "Sn1": {"Vzz_1e21_V_per_m2": 7.16, "asymmetry": 0.59}, "Sn2": {"Vzz_1e21_V_per_m2": -8.64, "asymmetry": 0.43}}}, "ground_state": {"method": "r²SCAN", "program": "our DFT code", "energy_above_hull_meV_per_atom": 87, "magnetic_order": "none"}, "notes_on_the_results": {"notes": ["At Pd, Sn1 and Sn2, a coarser mesh of k-points may change the gradient by up to a quarter, or by 0.04 × 10²¹ V/m² where it is small.", "Where the asymmetry is near 1, Vzz's sign and axis say little."]}, "run_times": {"this_property": ["Our DFT code, r²SCAN single point with electric field gradients, 2 runs (16 atoms): 23 s (192 k-points) and 47 s (480 k-points) on 16 vCPUs (Intel Xeon)."]}}